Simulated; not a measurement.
{"property": "capture of carriers at a defect's level", "host": "wurtzite AlN", "formula": "AlN", "space_group": "P6_3mc", "defect": "Hf on a site of Al next to O on a site of N", "symbol": "Hf_Al–O_N", "level": "(+1/0)", "series": ["Capture at the levels of Hf_Al–O_N in wurtzite AlN", "Capture at the (+1/0) level of Hf_Al in wurtzite AlN, alone and with a neighbouring defect", "Capture at the (+1/0) level of O_N in wurtzite AlN, alone and with a neighbouring defect"], "method": "Every value is calculated by DFT, and not measured, in our plane-wave PAW DFT code. Each is under its method's name: the screened hybrid HSE06; DD-r²SCAN, which is r²SCAN with a share of 1/ε∞ = 0.236 of unscreened exact exchange; the middle-range hybrid HISS; or plain r²SCAN, whose gap is too narrow. The cell has 160 sites, on r²SCAN's lattice, with one mean-value k-point and smooth cutoffs centred on 510 eV (HSE06 and HISS) and 540 eV (DD-r²SCAN and r²SCAN). Each charge's start came from a search of many sites, shapes and spins in r²SCAN and HSE06, on an earlier build. HSE06 relaxed those starts. To find two states that a downhill path joins, one charge's structure is then given the other charge and relaxed. Each method relaxed both states at those spins, and followed each along the line through the minima, with closed shells kept unpolarised. Lower electronic states were searched for at both minima's structures, and not at the other points. The points take a looser SCF tolerance than the default, which moved a test's energy by under 0.2 meV. Where the carrier leaves its orbital on the defect, the difference of the two curves is extended as a straight line. Levels have Kumagai and Oba's correction (Phys. Rev. B 89, 195205), and count from that method's own band edges. The ions beyond the cell are added, as a second vibration that a point charge displaces, to the relaxation energies, Huang–Rhys factors, light, barriers and cross-sections. Cross-sections follow Alkauskas, Yan and Van de Walle (Phys. Rev. B 90, 075202), on each method's anharmonic curves. All take HSE06's electron–phonon coupling with the bands within 26 meV of the edge, uncorrected for the cell's charge, and a point charge's Sommerfeld factor at HSE06's harmonic mean mass. That analysis is by our own code. There is no spin–orbit coupling, dispersion term, vibrational entropy or narrowing of the gap by vibrations.", "lab_check": {"result": "This kind missed most of the marks that were set before it was compared with measurements. Only its levels passed. The figures are HSE06's, mostly for Si, Ge and GaN, and no gate oxide or silicon nitride was checked.", "levels": "Passed in HSE06 and DD-r²SCAN, and missed in the other two. 55 of 57 were found, and missed by 0.13 eV on average (10% of the gap), and by up to 0.67. DD-r²SCAN's missed by 0.13, HISS's by 0.18 and r²SCAN's by 0.28. Differences within a host missed by 0.14 eV, which is 90% of their mean size, though those over 0.2 eV had the right sign in 93% of pairs. The only three in oxides (Ga₂O₃ and ZnO) were all about 0.4 eV too shallow (34 to 71% of their depth). HSE06's gaps of GaN and AlN are 8% too narrow, and the other hybrids' 5 to 16% too wide. Oxides' gaps may be further off.", "relaxation_energies": "Missed. 20 were too large by 0.17 eV on average (53% of the measured mean), as an offset and not a factor, and the other hybrids' were larger still. In GaN about 0.07 eV of that comes from how the measured ones are defined. Changes within a host were good to 28%, and those over 0.1 eV had the right sign in 96% of pairs. Ten phonon energies were 37% too low, largely as they leave out the ions beyond the cell.", "light": "Missed. All 16 energies were too low, by 0.45 eV on average (17%; DD-r²SCAN's missed by 12% and HISS's by 11%) and by up to 1.3 in ZnO, though changes over 0.2 eV within a host all had the right sign. Ten widths in GaN were within 11% on average, but their order was unreliable.", "cross_sections": "Missed badly. 30 of 44 got a value. The 16 that release under three times their relaxation energy were off by a median factor of 10, and by up to 10⁵. The other 14 were off by a median factor of about 6,000, and by up to 10¹⁰ or more, nearly all too low, as were all 7 at attractive centres.", "barriers": "Missed. The cross-sections' own had a value for only 11, which missed by 0.02 eV on average, or as much as their size. Of the 16 classical barriers on the curves, 8 were under 0.1 eV, and the rest were 0.12 to 2.3 eV. So a high barrier or a small cross-section here doesn't show that the real capture is slow."}, "known_error": "A random sample, of 69 levels of 25 defects, was repeated in HSE06 in a cell about twice as large, at one k-point. In gaps over 2 eV the levels moved by 0.3% of the gap on average, the relaxation energies by 1.5% of their mean and the barriers by 5% of theirs. In narrower gaps those were 1.3%, 7% and 27%, the last mostly in a few cases. Cross-sections typically moved under twofold, but at worst by over 10⁵ (in Ge). By the later, fuller set of those repeats, about one in nine distances between the minima, and one in seven Huang–Rhys factors, moved by 10% or more. Searching 26 crossings in all coordinates changed their barriers by about 20% of their mean, and lowered 5 by over 0.1 eV. In a small cell, VASP's HSE06 repeated 172 sums of the two relaxation energies to 0.3% of their mean in the wider gaps, and to 0.5% in the narrower. In one more it ended in another electronic state, and was 55% higher. A barrier that rests on an extended curve is rough. Searching 61 defects again, with three times the random moves, found a lower state at 7 of their 183 stable charges (4%).", "definitions": "Q is the mass-weighted distance along the straight line from the higher charge's minimum (x = 0) to the lower's (x = 1). A charge's relaxation energy is its energy at the other's structure above its own minimum. Its phonon energy is from the cell's curvature along Q about that minimum, and its Huang–Rhys factor counts the phonons in its relaxation. A barrier on the curves is the least classical energy at which the two states meet, with the carrier at its band's edge. Tunnelling or a crossing off the line can make a real activation energy far lower, and a repulsive centre's field adds to it. Marcus's is (released − λ)²/4λ, for the mean relaxation energy λ, where the two are within twofold. A capture is inverted if it releases more than the final charge's relaxation energy. Light's energies are vertical ones, between the level and that band's edge. They're given where they lie in the gap and both charges keep the carrier on the defect, and don't show that it glows. A width is at half height, for a Gaussian. It takes one vibration along the line for all those in the cell, and so is narrower than they would give wherever soft and stiff ones both take part. A cross-section is for direct capture by many phonons alone, into one final structure, and is the coefficient over √(3kT/m), with the density-of-states mass. It leaves out capture through excited or hydrogen-like states, other vibrations, Auger capture and light, so a real one can be far larger. The carrier is taken to be in its band, though many oxides trap holes by themselves. A host's atom between the sites, with an empty site beside it, has sometimes just swung aside by about 1 Å, with its bonds whole. A small v is a vacancy.", "notes_with_values_in_HSE06_unless_they_name_another_method": ["Some of these results are doubtful; see the notes after them."], "band_gap_eV": {"HSE06": 5.59, "DD-r²SCAN": 6.65, "HISS": 6.62, "r²SCAN": 4.91}, "level_above_valence_band_eV": {"HSE06": 4.14, "DD-r²SCAN": 4.73, "HISS": 4.73, "r²SCAN": 3.64}, "distance_between_the_minima_u½Å": {"HSE06": 5.25, "DD-r²SCAN": 5.35, "HISS": 5.38, "r²SCAN": 6.14}, "longest_move_of_an_atom_Å": {"HSE06": 1.0, "DD-r²SCAN": 1.0, "HISS": 1.02, "r²SCAN": 0.99}, "part_of_each_relaxation_energy_from_ions_beyond_the_cell_eV": 0.2, "states": [{"charge": 1, "net_spin_μB": 1, "structure_in_HSE06": "One O lies 0.31 Å from a 4-fold site of N, with 3 Al at 1.87 to 1.95 Å and 1 Hf at 2.19 Å. One Hf lies on a 4-fold site of Al, with 4 N at 2.01 to 2.73 Å and 1 O at 2.19 Å. Those two atoms are 2.19 Å apart.", "relaxation_energy_eV": {"HSE06": 1.44, "DD-r²SCAN": 1.45, "HISS": 1.53, "r²SCAN": 1.4}, "phonon_energy_meV": {"HSE06": 42, "DD-r²SCAN": 42, "HISS": 44, "r²SCAN": 37}, "Huang_Rhys_factor": {"HSE06": 32.0, "DD-r²SCAN": 32.0, "HISS": 32.0, "r²SCAN": 35.0}}, {"charge": 0, "net_spin_μB": 0, "structure_in_HSE06": "One O lies between the sites, with 3 Al at 1.79 to 2.03 Å and 1 Hf at 2.11 Å. One Hf lies on a 4-fold site of Al, with 4 N at 2.03 to 2.94 Å and 1 O at 2.11 Å. A 4-fold site of N is empty, 1.01 Å from the O and 1.73 Å from the Hf. Those two atoms are 2.11 Å apart.", "relaxation_energy_eV": {"HSE06": 1.44, "DD-r²SCAN": 1.55, "HISS": 1.6, "r²SCAN": 1.36}, "phonon_energy_meV": {"HSE06": 44, "DD-r²SCAN": 44, "HISS": 45, "r²SCAN": 39}, "Huang_Rhys_factor": {"HSE06": 30.0, "DD-r²SCAN": 32.0, "HISS": 33.0, "r²SCAN": 31.0}}], "electron_capture": {"reaction": "Hf_Al–O_N(+1) + e⁻ → Hf_Al–O_N(0)", "centre": "attractive", "energy_released_eV": {"HSE06": 1.46, "DD-r²SCAN": 1.92, "HISS": 1.89, "r²SCAN": 1.27}, "barrier_on_the_curves_eV": {"HSE06": 0.0, "DD-r²SCAN": "not found, as the level stops moving", "r²SCAN": 0.01}, "Marcus's_barrier_eV": {"HSE06": 0.0, "DD-r²SCAN": 0.03, "HISS": 0.02, "r²SCAN": 0.0}, "emitted_light_eV": {"DD-r²SCAN": 0.37, "HISS": 0.29}, "absorbed_light_that_frees_the_carrier_eV": {"HSE06": 2.9, "DD-r²SCAN": 3.37, "HISS": 3.43, "r²SCAN": 2.67}, "doubts_on_the_cross_section": "A value over 1.4e-13 cm² passes what s-wave scattering allows at 300 K, so it only shows that the capture is very fast.", "direct_multiphonon_cross_section_at_300_K_cm²": {"HSE06": 7.5e-13, "HISS": 1e-13, "r²SCAN": 1.7e-12}, "its_range_among_the_hybrids_in_decades": 0.9, "in_HSE06": {"coupling_eV_per_u½Å": 0.036, "coupling_taken_at": "Hf_Al–O_N(0)", "Sommerfeld_factor_at_300_K": 11.0, "coefficient_at_300_K_cm³_per_s": 1.6e-05, "cross_section_cm²": {"150 K": 1.6e-12, "450 K": 4.6e-13}, "its_activation_energy_near_300_K_eV": -0.03}}, "hole_capture": {"reaction": "Hf_Al–O_N(0) + h⁺ → Hf_Al–O_N(+1)", "centre": "neutral", "energy_released_eV": {"HSE06": 4.14, "DD-r²SCAN": 4.73, "HISS": 4.73, "r²SCAN": 3.64}, "barrier_on_the_curves_eV": {"HSE06": "over 2.5", "DD-r²SCAN": "over 2.5", "HISS": "over 2.5", "r²SCAN": "over 2.5"}, "Marcus's_barrier_eV": {"HSE06": 1.26, "DD-r²SCAN": 1.73, "HISS": 1.59, "r²SCAN": 0.93}, "emitted_light_eV": {"HSE06": 2.69, "DD-r²SCAN": 3.27, "HISS": 3.19, "r²SCAN": 2.24}, "its_width_at_0_K_eV": {"HSE06": 0.48, "DD-r²SCAN": 0.48, "HISS": 0.49, "r²SCAN": 0.47}, "absorbed_light_that_frees_the_carrier_eV": {"HSE06": 5.58, "DD-r²SCAN": 6.27, "HISS": 6.32}, "direct_multiphonon_cross_section_at_300_K_cm²": {"HSE06": "under 1e-24", "DD-r²SCAN": "under 1e-24", "HISS": "under 1e-24", "r²SCAN": "under 1e-24"}, "in_HSE06": {"coupling_eV_per_u½Å": 0.013, "coupling_taken_at": "Hf_Al–O_N(+1)", "Sommerfeld_factor_at_300_K": 1.0}}, "agreement_between_methods": {"the_level_lies": {"in the gap's upper half": "HSE06, DD-r²SCAN, HISS and r²SCAN"}, "the_lower_barrier_on_the_curves_is": {"the electron's": "HSE06, HISS and r²SCAN"}, "the_electron's_capture_is": {"inverted": "HSE06, DD-r²SCAN and HISS", "not inverted": "r²SCAN"}, "the_hole's_capture_is": {"inverted": "HSE06, DD-r²SCAN, HISS and r²SCAN"}, "range_of_λ_among_the_hybrids_as_percent_of_its_mean": 8}, "atoms_in_HSE06": {"orbital_that_takes_the_carrier": "By Löwdin's projections at x = 0.44 and one k-point, which can make like atoms differ, it has 43% on Hf1 (mostly d), 17% on Al3 (mostly p), 8% on O1 (mostly p) and 7% on N4 (mostly p), and 4% on the half of the atoms that is furthest from the defect.", "bonds_and_near_distances_that_change_most_Å_from_+1_to_0": ["Al4–O1 3.159 → 2.029", "Al3–O1 1.952 → 2.965", "N4–Hf1 2.725 → 2.938", "Al5–N4 1.989 → 1.875", "Al2–O1 1.877 → 1.790", "Al4–N6 1.888 → 1.975"], "columns": "atom | place at x = 0, in Å from the defect's middle | move to x = 1, in Å | moments at x = 0 and 1, in μB | Bader charges likewise", "nearest_atoms": ["O1 | -0.93 0.55 -0.20 | -0.01 0.00 1.00 | 0.05 0.00 | -1.75 -1.73", "Hf1 | 0.93 -0.55 0.20 | -0.13 0.08 0.00 | 0.56 0.00 | 2.04 2.03", "Al1 | -0.72 2.29 0.46 | 0.01 0.02 0.13 | 0.01 0.00 | 2.49 2.49", "Al2 | -2.33 -0.51 0.46 | -0.01 -0.03 0.13 | 0.01 0.00 | 2.49 2.49", "Al3 | -0.72 0.41 -2.13 | 0.14 -0.08 0.00 | 0.03 0.00 | 2.49 1.66", "N1 | 0.88 -2.52 -0.23 | 0.00 0.07 -0.01 | 0.01 0.00 | -2.30 -2.30", "N2 | 2.61 0.50 -0.23 | -0.05 -0.04 0.00 | 0.01 0.00 | -2.31 -2.29", "N3 | 0.86 -0.50 2.37 | 0.01 -0.01 -0.01 | 0.04 0.00 | -2.35 -2.32", "N4 | 0.89 -0.51 -2.53 | 0.12 -0.07 -0.21 | 0.03 0.00 | -2.49 -2.50", "N5 | -0.68 2.18 2.33 | 0.01 0.15 0.15 | 0.00 0.00 | -2.48 -2.47", "Al4 | -0.67 0.39 2.95 | -0.06 0.04 -0.13 | 0.02 0.00 | 2.48 2.50", "Al5 | 0.89 -0.51 -4.52 | 0.03 -0.02 -0.09 | 0.01 0.00 | 2.48 2.48", "N6 | -0.68 0.40 4.84 | 0.00 0.00 -0.05 | 0.00 0.00 | -2.48 -2.47"]}, "curves_in_HSE06": {"columns": "x | Q in u½Å | the cell's energy in eV above its own minimum, of Hf_Al–O_N(+1) | of Hf_Al–O_N(0). Brackets mark a point that the curve leaves out, as one charge's electrons are changing their state there or before it, and a dash one that wasn't obtained.", "points": ["-0.46 | -2.43 | 2.678 | 3.932", "-0.37 | -1.96 | 1.459 | 2.757", "-0.27 | -1.42 | 0.634 | 1.959", "-0.20 | -1.03 | 0.290 | 1.617", "0.00 | 0.00 | 0.000 | 1.240", "0.11 | 0.58 | 0.052 | 1.178", "0.22 | 1.17 | 0.159 | 1.123", "0.33 | 1.75 | 0.267 | 1.026", "0.44 | 2.33 | 0.357 | 0.866", "0.56 | 2.92 | 0.445 | 0.654", "0.67 | 3.50 | 0.557 | 0.425", "0.78 | 4.08 | 0.714 | 0.215", "0.89 | 4.66 | 0.935 | 0.061", "1.00 | 5.25 | 1.243 | 0.000", "1.17 | 6.16 | 2.001 | 0.221", "1.27 | 6.69 | 2.717 | 0.657", "1.37 | 7.21 | 3.781 | 1.472", "1.46 | 7.67 | 5.190 | 2.685"]}, "host_crystal": {"primitive_cell_Å": ["3.1071 0.0000 0.0000", "-1.5536 2.6908 0.0000", "0.0000 0.0000 4.9789"], "supercell_matrix": [[-4, 0, 0], [1, -2, 2], [2, 5, 0]], "nearest_image_Å": 12.4, "means_over_directions_in_r²SCAN": {"optical_permittivity": 4.24, "static_permittivity": 8.23, "mean_longitudinal_optical_phonon_meV": 113}, "masses_of_one_band_and_valley_in_HSE06": {"electron": {"density_of_states": 0.3, "harmonic_mean": 0.3}, "hole": {"density_of_states": 1.6, "harmonic_mean": 0.64}}}, "notes_on_the_results": {"notes_with_values_in_HSE06_unless_they_name_another_method": ["This Hf_Al–O_N(+1) lies 0.05 eV above the lowest that was found at that charge. The level between the two charges' lowest states is at 4.19 eV from the valence band's edge.", "In Hf_Al–O_N(0), O has left its site.", "At the other charge's structure Hf_Al–O_N(0) has a lower electronic state than the one whose values are given: by 0.13 eV in HSE06 (net spin 2 μB), 0.21 eV in DD-r²SCAN (net spin 2 μB), 0.20 eV in HISS (net spin 2 μB) and 0.09 eV in r²SCAN (net spin 0 μB).", "In HSE06, DD-r²SCAN, HISS and r²SCAN an atom moves by over 0.6 Å, so one straight vibration describes the change only roughly.", "In DD-r²SCAN the level stops moving along the line before it reaches the conduction band. An excited state, which an extended curve may follow, or other motions could still take it there, so this doesn't show that electrons are captured slowly.", "In r²SCAN the bound on the hole's barrier holds only on this straight line. Two parabolas with the mean relaxation energy would cross at under half that height, so a bent path may be far lower."]}, "run_times": ["HSE06 relaxation and search for lower electronic states in our DFT code, 3 runs (160 atoms): 20 to 34 s each on one H100.", "HSE06 in our DFT code: both charges' relaxations, the points of both curves, and the searches for lower electronic states (160 atoms): 265 s on one H100.", "HSE06 relaxation of the perfect supercell, and band edges in the primitive cell, in our DFT code (160 atoms): 10 s on one H200.", "HSE06 electron–phonon couplings with the band edges in our DFT code (160 atoms): 100 s on one H100.", "DD-r²SCAN in our DFT code: both charges' relaxations, the points of both curves, and the searches for lower electronic states (160 atoms): 285 s on one H100.", "DD-r²SCAN relaxation of the perfect supercell, and band edges in the primitive cell, in our DFT code (160 atoms): 15 s on one H200.", "HISS in our DFT code: both charges' relaxations, the points of both curves, and the searches for lower electronic states (160 atoms): 289 s on one H100.", "HISS relaxation of the perfect supercell, and band edges in the primitive cell, in our DFT code (160 atoms): 26 s on one H200.", "r²SCAN in our DFT code: both charges' relaxations, the points of both curves, and the searches for lower electronic states (160 atoms): 1,200 s on 32 vCPUs (AMD EPYC 9755).", "r²SCAN relaxation of the perfect supercell, and band edges in the primitive cell, in our DFT code (160 atoms): 20 s on one H200."]}